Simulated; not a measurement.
{"formula": "Cu2ZnSnS4", "space_group": "I-4", "property": "relaxed structure and ground state", "method": {"name": "optB88-vdW", "program": "VASP 6.6.1", "in_general": "The crystal is relaxed with density functional theory in VASP, a plane-wave PAW code, using optB88-vdW, a nonlocal van der Waals functional, with spin. DFT starts from a learned potential's guess (PET-MAD or PET-OMat) where that lies near the starting structure, and from the starting structure too where the guess goes far. A few collinear magnetic orders are tried wherever a moment survives, and the relaxation keeps the starting symmetry unless such an order lowers it. All this is at 0 K, for perfectly ordered crystals, without zero-point energy, spin–orbit coupling or a Hubbard U. VASP gives the energies, forces and stresses, and our own optimiser moves the atoms and the cell, with the stress corrected for the finite cutoff."}, "values": {"volume_Å3_per_atom": 20.42, "density_g_per_cm3": 4.47, "formation_energy_eV_per_atom": -0.524, "band_gap_eV": 0.0, "magnetic_order": "none"}, "structure": {"cell": {"a": 5.468, "c": 10.926}, "sites": [["Cu", "2a", 0, 0, 0], ["Cu", "2c", 0, 0.5, 0.25], ["Zn", "2b", 0, 0, 0.5], ["Sn", "2d", 0, 0.5, 0.75], ["S", "8g", 0.2412, 0.2656, 0.3796]], "relaxed_in": "optB88-vdW", "starting_structure": "a measured one from the Crystallography Open Database", "before_relaxation": {"space_group": "I-4", "cell": {"a": 5.434, "c": 10.85}, "sites": [["Cu", "2a", 0, 0, 0], ["Cu", "2c", 0, 0.5, 0.25], ["Zn", "2b", 0, 0, 0.5], ["Sn", "2d", 0, 0.5, 0.75], ["S", "8g", 0.2434, 0.2562, 0.3782]]}}, "measured": ["Measured at 293 K: a = 5.434 Å and c = 10.850 Å (Choubrac et al., Inorganic Chemistry, 2012; COD 4328658). The relaxed volume is 2.0% larger. In the measured cell, the relaxed fractional coordinates put every atom within 0.06 Å of its measured place."], "notes_on_the_results": {"notes": ["Relaxed Cu₂ZnSnS₄: space group I-4, 8 atoms in the primitive cell, 20.42 Å³ per atom, 4.47 g/cm³", "Neighbours: Cu1 has 4 S at 2.32 Å [CuS₄ tetrahedron]. Cu2 has 4 S at 2.32 Å [CuS₄ tetrahedron, angles 105 to 112°]. Zn has 4 S at 2.36 Å [ZnS₄ tetrahedron]. Sn has 4 S at 2.47 Å [SnS₄ tetrahedron]. S has 2 Cu at 2.32 Å, 1 Zn at 2.36 Å and 1 Sn at 2.47 Å. The shortest Cu–Cu distance is 3.86 Å, Cu–Zn 3.86 Å, Cu–Sn 3.86 Å and Zn–Sn 3.86 Å.", "Formation energy: −0.524 eV per atom, from fcc Cu (space group Fm-3m), hcp Zn (space group P6_3/mmc), grey Sn (space group Fd-3m) and orthorhombic S₈ (space group Fddd).", "Magnetism: no moments. No lower state came from starting with parallel spins.", "Band gap (optB88-vdW): none, or under 0.05 eV, as the valence and conduction bands touch or nearly do. They are at most 0.04 eV apart, and the search goes no further. The density of states at the Fermi level, averaged over about 0.1 eV, is under 0.02 per eV per atom."]}, "run_times": {"this_calculation": ["VASP, optB88-vdW single point, 4 runs (8 atoms): from 43 s (32 k-points, spin-polarised, light settings) to 93 s (128 k-points, spin-polarised, light settings) on 16 vCPUs (AMD EPYC), summing to 4.2 min.", "The learned potential PET-OMat, finite-difference Hessian to precondition DFT's relaxation (8 atoms): 8 s on 4 vCPUs (Intel Xeon).", "VASP, optB88-vdW relaxation (8 atoms, 128 k-points, 3 steps): 2.0 min on 16 vCPUs (AMD EPYC).", "VASP, optB88-vdW single point with band energies (8 atoms, 245 k-points, bands at 597 k-points): 5.0 min on 16 vCPUs (AMD EPYC).", "Together these used 3.0 vCPU-hours."]}}